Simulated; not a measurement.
{"formula": "K2CeBr2Cl4", "space_group": "C2/m", "property": "spin–orbit splittings at the band edges", "method": {"name": "r²SCAN with spin–orbit coupling", "program": "dft", "known_error": "In our tests on 11 semiconductors with no atom heavier than tellurium, r²SCAN's split-off energies were typically 5% under the measured ones (in Carrier and Wei, arXiv:cond-mat/0403409), while its gaps are usually too narrow, and its spin splittings have had only one test against measurement (Sakano et al., arXiv:1205.3005)."}, "notes": ["The bands, and so the gap, were made self-consistent with spin–orbit coupling, with no atom moved.", "The crystal has an inversion, which with time reversal keeps every level twofold, so no band's spins are split.", "Coordinates of k are in the reciprocal axes of the conventional cell.", "The remaining notes are on the crystal's structure and ground state.", "The gap of a halide in r²SCAN+rVV10 is typically 25 to 35% too narrow, by our tests."], "values": {"r²SCAN_gap_without_the_coupling_eV": 1.77, "r²SCAN_gap_with_the_coupling_eV": 1.63, "valence_top_at": "near k = (0.24, 0.01, −0.33)", "conduction_bottom_at": "near k = (0.87, 0.2, −0.07)", "valence_spin_splitting_meV": 0, "valence_spin_splitting_coefficient_α_eV_Å": 0, "conduction_spin_splitting_meV": 0, "conduction_spin_splitting_coefficient_α_eV_Å": 0}, "structure": {"cell": {"a": 12.999, "b": 7.191, "c": 7.45, "beta": 126.02}, "sites": [["K", "4i", 0.241, 0, 0.7733], ["Ce", "2a", 0, 0, 0], ["Br", "4i", 0.2566, 0, 0.3504], ["Cl", "8j", 0.0485, 0.2519, 0.8051]], "relaxed_in": "r²SCAN+rVV10", "starting_structure": "a calculated one, made by putting other elements into a structure from the Materials Project or the Crystallography Open Database and relaxing it with the learned potential PET-OMat"}, "ground_state": {"method": "r²SCAN+rVV10", "program": "dft", "energy_above_hull_meV_per_atom": 31, "magnetic_order": "none"}, "notes_on_the_results": {"notes": ["Without the coupling, neither edge is a threefold level that lies clear of the other bands, so no split-off energy is given."]}, "run_times": {"this_property": ["r²SCAN single point, 2 runs (9 atoms): 10 s (36 k-points) and 24 s (144 k-points) on 4 vCPUs (Intel Xeon).", "r²SCAN single point with band energies, 3 runs (9 atoms, 36 k-points): from 17 s (bands at 20 k-points) to 24 s (bands at 77 k-points) on 4 vCPUs (Intel Xeon), summing to 59 s.", "r²SCAN+SOC single point with band energies (9 atoms, 36 k-points, with a search for the band edges over many further k-points): 15 s on 16 vCPUs (Intel Xeon).", "Together these used 10 vCPU-minutes."]}}